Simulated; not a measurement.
{"formula": "RbNCl", "space_group": "P2_1/c", "property": "Bader charges", "method": {"name": "r²SCAN+rVV10, with Bader's analysis of the density", "program": "our DFT code", "known_error": "In our tests on over 100 crystals, our DFT code's and VASP's mean charges of an element differed by 0.01 e in the median, and by about 0.3 e at most, in perchlorates, where our DFT code's match a calculation with all the electrons."}, "notes": ["A Bader charge is not an oxidation state: in a salt it's usually smaller, and in an alloy it also counts how the atoms share the space.", "Our own script averages the atoms' charges, and gives any maximum of the density on a bond between two like atoms of a non-metal or metalloid to those atoms.", "The remaining notes are on the crystal's structure and ground state.", "The gap in r²SCAN+rVV10 is typically 20 to 30% too narrow, by our tests."], "values": {"mean_charges_e": {"Rb": 0.86, "N": -0.01, "Cl": -0.85}, "mean_basin_volumes_Å3": {"Rb": 28.6, "N": 18.0, "Cl": 39.9}}, "structure": {"cell": {"a": 9.894, "b": 4.569, "c": 9.163, "beta": 87.69}, "sites": [["Rb", "4e", 0.1635, 0.2487, 0.3672], ["N", "4e", 0.4633, 0.0585, 0.9679], ["Cl", "4e", 0.1653, 0.7483, 0.1179]], "relaxed_in": "r²SCAN+rVV10", "starting_structure": "a calculated one from the Alexandria database"}, "ground_state": {"method": "r²SCAN+rVV10", "program": "our DFT code", "energy_above_hull_meV_per_atom": 57, "magnetic_order": "none"}, "notes_on_the_results": {"notes": ["The basins leave out 16% of the cell, where the density is under 0.001 electrons per bohr³."]}, "run_times": {"this_property": ["Our DFT code, r²SCAN+rVV10 single point with Bader charges (12 atoms, 96 k-points): 12 s on 16 vCPUs (Intel Xeon)."]}}